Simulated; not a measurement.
{"formula": "GaAl3P4", "space_group": "P-43m", "property": "a dopant's or impurity's charge states, levels and formation energy", "of": {"defect": "Rh on Al's site"}, "series": ["Guests on Al's site in GaAl3P4 (P-43m)", "Rh on Al's site in different crystals"], "results": {"r²SCAN": {"method": {"name": "r²SCAN supercell at one k-point, searched from several starting structures in PBEsol, corrected for its size, and set against HSE06's band edges, with the energies of the states that are stable or nearly so from a larger supercell of 96 atoms", "program": "VASP 6.6.1 for the supercells and the alignment of the band edges, and our DFT code for the host's permittivities, gap in HSE06 and competing phases, with our own scripts for the search, the relaxations and the size correction", "known_error": "As it's run here, against 33 measured levels of 4d and 5d metals on a site (21 in Si or Ge), this method was 0.18 eV off on average, or 14% of the gap (35% at worst), and mostly too high, where guessing mid-gap is 26% off. Any that it didn't find in the gap (5) count as at its edge. That passed our mark. The tests of the method as it's run here weren't blind: the calculation, and our rules for which values count, were refined after results on those cases had been seen, though nothing was fitted to them. Formation energies were checked only for 8 interstitial 3d metals in Si, and were 0.43 eV (16%) from measured ones on average, and mostly too low.", "formation_energies": "They are VASP's, all lowered by 0.02 eV, which is our DFT code's difference from it on single points at a charge of 0, each with its own elements. That is because VASP's PAW files here are lighter."}, "values": {"host_band_gap_in_HSE06_eV": 2.31, "stable_charges": [2, 1, 0, -1], "transition_levels": [{"charges": "+2/+1", "above_valence_band_eV": 0.32, "below_conduction_band_eV": 1.99}, {"charges": "+1/0", "above_valence_band_eV": 0.92, "below_conduction_band_eV": 1.38}, {"charges": "0/-1", "above_valence_band_eV": 1.36, "below_conduction_band_eV": 0.94}], "formation_energy_with_fermi_level_at_valence_band_top_eV": {"+2": 1.48, "+1": 1.8, "0": 2.72, "-1": 4.08, "-2": 6.41, "-3": 9.37}, "formation_energy_with_fermi_level_in_mid_gap_eV": 2.72, "growth_for_these_energies": {"favours_the_defect": "most", "chemical_potentials_from_elements_at_0_K_eV": {"Rh": -1.3, "Al": -1.03}, "in_equilibrium_with": ["solid AlP from the Materials Project", "solid RhP₂ from the Materials Project", "solid RhAl from the Materials Project"]}, "unpaired_electrons": {"+2": 0, "+1": 1, "0": null, "-1": 3}, "capture_of_a_carrier": {"charge_before": -1, "captures": "hole", "zero_phonon_line_eV": 1.36, "relaxation_energy_eV": 0.19, "mean_phonon_energy_meV": 34, "huang_rhys_factor": 5.6, "classical_barrier_to_nonradiative_capture_eV": 1.77, "emission_peak_if_radiative_eV": 1.17, "emission_width_at_300_K_eV": 0.25}}, "bader_charges": {"method": "Bader's partition of r²SCAN's density in our DFT code, on VASP's structures and spins, in units of e. They are usually much smaller than formal charges.", "by_the_cell's_charge": {"+2": {"guest": 0.03, "atom_that_it_replaces": 2.21, "nearest_neighbours": [{"element": "P", "count": 4, "mean_charge": -1.1, "in_the_perfect_crystal": -1.89}]}, "+1": {"guest": 0.04, "atom_that_it_replaces": 2.21, "nearest_neighbours": [{"element": "P", "count": 4, "mean_charge": -1.22, "in_the_perfect_crystal": -1.89}]}, "0": {"guest": 0.06, "atom_that_it_replaces": 2.21, "nearest_neighbours": [{"element": "P", "count": 4, "mean_charge": -1.34, "in_the_perfect_crystal": -1.89}]}, "−1": {"guest": 0.06, "atom_that_it_replaces": 2.21, "nearest_neighbours": [{"element": "P", "count": 4, "mean_charge": -1.46, "in_the_perfect_crystal": -1.89}]}}}, "second_code": {"method": "Our DFT code repeated the stable states in r²SCAN as single points on VASP's structures and spins, with its own PAW files and its own energies of the elements. It then searched each for a lower electronic state, with the spin free and the atoms held. The structures, the band edges, any change in a larger supercell and any hydrogen-like estimate are taken from the first calculation, so those aren't checked.", "levels_above_valence_band": {"(+2/+1)": {"VASP_eV": 0.32, "dft_eV": 0.32, "difference_as_percent_of_the_gap": 0.3}, "(+1/0)": {"VASP_eV": 0.92, "dft_eV": 0.92, "difference_as_percent_of_the_gap": 0.0}, "(0/−1)": {"VASP_eV": 1.36, "dft_eV": 1.35, "difference_as_percent_of_the_gap": -0.6}}, "formation_energy_from_the_elements_in_mid_gap": {"VASP_eV": 2.48, "dft_eV": 2.46, "difference_as_percent": -0.6}, "search_by_charge": {"+2": "It found no state more than 0.05 eV lower.", "+1": "It found no state more than 0.05 eV lower.", "0": "It found no state more than 0.05 eV lower.", "−1": "It found no state more than 0.05 eV lower."}}, "g0w0": {"method": "Our DFT code ran G₀W₀ from r²SCAN, without spin–orbit coupling, on the host's own cell, with a k-mesh of 3×3×3, and on the defect's closed shells, with the supercell's 48 sites and one k-point. A closed shell's quasiparticle gives the level with the atoms held, and our own code corrects that for the cell's size, taking its charge as a point. VASP's energy of the relaxation that follows is added where an electron leaves, and subtracted where one arrives. A level that takes several electrons at once is the mean of its steps. These levels weren't converged in the cell's size or checked against measurements, and a d or f level can depend strongly on the functional from which G₀W₀ starts.", "host's_gap_eV": 2.62, "levels": {"(+2/+1)": {"r²SCAN's_level_as_percent_of_HSE06's_gap": 14, "G₀W₀'s_level_above_its_valence_band_eV": 0.35, "as_percent_of_its_gap": 13, "steps": [{"from_charge": 2, "to_charge": 1, "G₀W₀'s_level_with_the_atoms_held_eV": 0.45, "r²SCAN's_relaxation_energy_eV": 0.21, "change_in_a_larger_supercell_eV": 0.11}]}}}}, "HSE06": {"method": {"name": "HSE06 supercell at one k-point, with the atoms relaxed from where r²SCAN left them after a search in PBEsol, and corrected for its size, with r²SCAN's changes of energy in a larger supercell of 96 atoms", "program": "Our DFT code, after the semilocal runs in VASP 6.6.1, with our own scripts for the search, the relaxations and the size correction", "known_error": "As it's run here, against 33 measured levels of 4d and 5d metals on a site (21 in Si or Ge), this method was 0.12 eV off on average, or 10% of the gap (32% at worst), and mostly too high, where guessing mid-gap is 26% off. Any that it didn't find in the gap (6) count as at its edge. That passed our mark. The tests of the method as it's run here weren't blind: the calculation, and our rules for which values count, were refined after results on those cases had been seen, though nothing was fitted to them."}, "values": {"host_band_gap_eV": 2.31, "stable_charges": [2, 1, 0, -1, -2], "transition_levels": [{"charges": "+2/+1", "above_valence_band_eV": 0.17, "below_conduction_band_eV": 2.14}, {"charges": "+1/0", "above_valence_band_eV": 0.79, "below_conduction_band_eV": 1.51}, {"charges": "0/-1", "above_valence_band_eV": 1.23, "below_conduction_band_eV": 1.07}, {"charges": "-1/-2", "above_valence_band_eV": 2.28, "below_conduction_band_eV": 0.03}]}}, "DD-RSH-CAM": {"method": {"name": "DD-RSH-CAM supercell at one k-point, with the atoms relaxed from where r²SCAN left them after a search in PBEsol, and corrected for its size, with r²SCAN's changes of energy in a larger supercell of 96 atoms", "program": "Our DFT code, after the semilocal runs in VASP 6.6.1, with our own scripts for the search, the relaxations and the size correction", "known_error": "As it's run here, against 31 measured levels of 4d and 5d metals on a site (21 in Si or Ge), this method was 0.17 eV off on average, or 13% of the gap (32% at worst), and mostly too high, where guessing mid-gap is 25% off. Any that it didn't find in the gap (6) count as at its edge. That passed our mark. It gave no value for 2 more. The tests of the method as it's run here weren't blind: the calculation, and our rules for which values count, were refined after results on those cases had been seen, though nothing was fitted to them."}, "values": {"host_band_gap_eV": 2.46, "stable_charges": [2, 1, 0, -1, -2], "transition_levels": [{"charges": "+2/+1", "above_valence_band_eV": 0.23, "below_conduction_band_eV": 2.23}, {"charges": "+1/0", "above_valence_band_eV": 0.83, "below_conduction_band_eV": 1.63}, {"charges": "0/-1", "above_valence_band_eV": 1.2, "below_conduction_band_eV": 1.26}, {"charges": "-1/-2", "above_valence_band_eV": 2.43, "below_conduction_band_eV": 0.03}], "capture_of_a_carrier": {"charge_before": 0, "captures": "electron", "zero_phonon_line_eV": 1.26, "relaxation_energy_eV": 0.28, "mean_phonon_energy_meV": 35, "huang_rhys_factor": 7.9, "classical_barrier_to_nonradiative_capture_eV": 0.86, "emission_peak_if_radiative_eV": 0.98, "emission_width_at_300_K_eV": 0.3}}}}, "formation_energy_from_the_elements_in_mid_gap": {"about": "The guest comes from its element at 0 K, and any atom that it replaces returns to its own, so no compound limits their chemical potentials. The Fermi level is in the middle of HSE06's gap, and each method has its own lowest charge there. The elements have r²SCAN's structures and magnetic orders in each method, but for weak moments and moves worth under 0.05 eV, and any change that r²SCAN found in a larger supercell is added in each. Unless it's noted otherwise, the r²SCAN and rev-vdW-DF2 values are VASP's, shifted by our DFT code's difference from it on single points in r²SCAN. The HSE06 value comes from the same code and supercells as its levels, with no dispersion forces. The rev-vdW-DF2 value comes from single points in VASP on r²SCAN's structures and spins, at each charge within 0.5 eV of the lowest in r²SCAN. HSE06's and rev-vdW-DF2's formation energies haven't been checked against measurements. HSE06's value rests on elemental Rh, and a hybrid is poorly suited to a metal with partly filled d bands.", "r²SCAN": {"program": "VASP, shifted towards our DFT code", "charge": 0, "energy_eV": 2.46}, "HSE06": {"program": "our DFT code", "charge": 0, "energy_eV": 2.23, "by_charge_with_fermi_level_at_valence_band_top_eV": {"+2": 1.26, "+1": 1.43, "0": 2.23, "−1": 3.46, "−2": 5.74}}, "rev-vdW-DF2": {"program": "VASP, shifted towards our DFT code", "charge": 0, "energy_eV": 2.52}, "agreement": {"on_the_sign": "they agree", "spread_eV": 0.29, "spread_as_percent_of_the_mean_size": 12}}, "explaining_quantities": {"about": "These are for the first supercell, and the charges that came out stable, except those whose energy is only an estimate. Each functional relaxes from the last one's structure, and stops once it's predicted to gain under 8 meV more (16 in r²SCAN, after its first step), so distances may be a few hundredths of an Å off its own minimum, or still the last one's. One k-point can split bonds that should be equal, by as much as 6% for a soft centre in a narrow gap, and so a splitting of that size doesn't show a real distortion. A guest's move off its site may be false too. Orbitals are Kohn–Sham ones at the supercell's one k-point, which misses the band edges, and count from that functional's own valence-band top with no correction for the cell's charge, so they aren't transition levels. The nearest atoms needn't all be bonded.", "host_band_edges_on_r²SCAN's_structure_with_the_mean_potentials_aligned": {"r²SCAN": {"valence_band_top_eV": 0.0, "conduction_band_bottom_eV": 1.94}, "HSE06": {"valence_band_top_eV": -0.29, "conduction_band_bottom_eV": 2.02}}, "host_static_permittivity_in_r²SCAN_principal_values": [10.0, 10.0, 10.0], "r²SCAN": {"moments_and_shares": "within VASP's atomic spheres", "nearest_atoms_of_the_replaced_atom_Å": {"P": [2.37, 2.37, 2.37, 2.37]}, "by_charge": {"+2": {"nearest_atoms_Å": {"P": [2.28, 2.28, 2.29, 2.3]}, "guest_off_its_site_Å": 0.02, "largest_move_of_a_host_atom_Å": 0.09, "the_cell's_moment_μB": 0, "highest_filled_orbital": {"eV": -0.57, "percent_on_the_guest": 8}, "lowest_empty_orbital": {"eV": 0.47, "percent_on_the_guest": 49}}, "+1": {"nearest_atoms_Å": {"P": [2.3, 2.3, 2.31, 2.31]}, "guest_off_its_site_Å": 0.06, "largest_move_of_a_host_atom_Å": 0.12, "the_cell's_moment_μB": 1, "moment_on_the_guest_μB": 0.38, "highest_filled_orbital": {"eV": 0.28, "percent_on_the_guest": 47}, "lowest_empty_orbital": {"eV": 0.79, "percent_on_the_guest": 56}}, "0": {"is_settled": false, "nearest_atoms_Å": {"P": [2.32, 2.33, 2.32, 2.33]}, "guest_off_its_site_Å": 0.0, "largest_move_of_a_host_atom_Å": 0.1, "the_cell's_moment_μB": 2, "moment_on_the_guest_μB": 0.85, "highest_filled_orbital": {"eV": 0.61, "percent_on_the_guest": 49}, "lowest_empty_orbital": {"eV": 1.03, "percent_on_the_guest": 52}}, "-1": {"nearest_atoms_Å": {"P": [2.35, 2.35, 2.35, 2.35]}, "guest_off_its_site_Å": 0.01, "largest_move_of_a_host_atom_Å": 0.03, "the_cell's_moment_μB": 3, "moment_on_the_guest_μB": 1.35, "highest_filled_orbital": {"eV": 0.86, "percent_on_the_guest": 50}, "lowest_empty_orbital": {"eV": 1.62, "percent_on_the_guest": 64}}}}, "HSE06": {"moments_and_shares": "Hirshfeld's and Voronoi's, in our DFT code", "nearest_atoms_of_the_replaced_atom_Å": {"P": [2.37, 2.37, 2.37, 2.37]}, "by_charge": {"+2": {"nearest_atoms_Å": {"P": [2.27, 2.27, 2.27, 2.28]}, "guest_off_its_site_Å": 0.01, "largest_move_of_a_host_atom_Å": 0.11, "the_cell's_moment_μB": 0, "highest_filled_orbital": {"eV": -0.61, "percent_on_the_guest": 2}, "lowest_empty_orbital": {"eV": 0.89, "percent_on_the_guest": 28}}, "+1": {"nearest_atoms_Å": {"P": [2.28, 2.29, 2.3, 2.3]}, "guest_off_its_site_Å": 0.08, "largest_move_of_a_host_atom_Å": 0.14, "the_cell's_moment_μB": 1, "moment_on_the_guest_μB": 0.4, "highest_filled_orbital": {"eV": 0.13, "percent_on_the_guest": 23}, "lowest_empty_orbital": {"eV": 1.21, "percent_on_the_guest": 33}}, "0": {"nearest_atoms_Å": {"P": [2.32, 2.32, 2.32, 2.32]}, "guest_off_its_site_Å": 0.0, "largest_move_of_a_host_atom_Å": 0.11, "the_cell's_moment_μB": 2, "moment_on_the_guest_μB": 0.93, "highest_filled_orbital": {"eV": 0.46, "percent_on_the_guest": 26}, "lowest_empty_orbital": {"eV": 1.5, "percent_on_the_guest": 32}}, "-1": {"no_atom_moved_in_this_functional": true, "nearest_atoms_Å": {"P": [2.35, 2.35, 2.35, 2.35]}, "guest_off_its_site_Å": 0.01, "largest_move_of_a_host_atom_Å": 0.03, "the_cell's_moment_μB": 3, "moment_on_the_guest_μB": 1.51, "highest_filled_orbital": {"eV": 0.72, "percent_on_the_guest": 28}, "lowest_empty_orbital": {"eV": 2.17, "percent_on_the_guest": 38}}, "-2": {"nearest_atoms_Å": {"P": [2.33, 2.33, 2.34, 2.35]}, "guest_off_its_site_Å": 0.16, "largest_move_of_a_host_atom_Å": 0.12, "the_cell's_moment_μB": 2, "moment_on_the_guest_μB": 1.09, "highest_filled_orbital": {"eV": 1.33, "percent_on_the_guest": 37}, "lowest_empty_orbital": {"eV": 2.69, "percent_on_the_guest": 31}}}}, "DD-RSH-CAM": {"moments_and_shares": "Hirshfeld's and Voronoi's, in our DFT code", "nearest_atoms_of_the_replaced_atom_Å": {"P": [2.37, 2.37, 2.37, 2.37]}, "by_charge": {"+2": {"nearest_atoms_Å": {"P": [2.26, 2.26, 2.27, 2.27]}, "guest_off_its_site_Å": 0.01, "largest_move_of_a_host_atom_Å": 0.12, "the_cell's_moment_μB": 0, "highest_filled_orbital": {"eV": -0.61, "percent_on_the_guest": 1}, "lowest_empty_orbital": {"eV": 1.12, "percent_on_the_guest": 28}}, "+1": {"nearest_atoms_Å": {"P": [2.28, 2.28, 2.3, 2.3]}, "guest_off_its_site_Å": 0.07, "largest_move_of_a_host_atom_Å": 0.14, "the_cell's_moment_μB": 1, "moment_on_the_guest_μB": 0.47, "highest_filled_orbital": {"eV": 0.06, "percent_on_the_guest": 20}, "lowest_empty_orbital": {"eV": 1.47, "percent_on_the_guest": 30}}, "0": {"nearest_atoms_Å": {"P": [2.32, 2.32, 2.32, 2.32]}, "guest_off_its_site_Å": 0.0, "largest_move_of_a_host_atom_Å": 0.11, "the_cell's_moment_μB": 2, "moment_on_the_guest_μB": 1.07, "highest_filled_orbital": {"eV": 0.35, "percent_on_the_guest": 21}, "lowest_empty_orbital": {"eV": 1.65, "percent_on_the_guest": 29}}, "-1": {"nearest_atoms_Å": {"P": [2.36, 2.36, 2.36, 2.36]}, "guest_off_its_site_Å": 0.0, "largest_move_of_a_host_atom_Å": 0.03, "the_cell's_moment_μB": 3, "moment_on_the_guest_μB": 1.7, "highest_filled_orbital": {"eV": 0.54, "percent_on_the_guest": 22}, "lowest_empty_orbital": {"eV": 2.5, "percent_on_the_guest": 38}}, "-2": {"nearest_atoms_Å": {"P": [2.34, 2.34, 2.36, 2.36]}, "guest_off_its_site_Å": 0.18, "largest_move_of_a_host_atom_Å": 0.11, "the_cell's_moment_μB": 2, "moment_on_the_guest_μB": 1.25, "highest_filled_orbital": {"eV": 1.26, "percent_on_the_guest": 36}, "lowest_empty_orbital": {"eV": 3.01, "percent_on_the_guest": 15}}}}}, "structure": {"host": {"relaxed_in": "r²SCAN", "relaxed_by": "our DFT code", "cell": {"a": 5.473}, "sites": [["Ga", "1a", 0, 0, 0], ["Al", "3c", 0, 0.5, 0.5], ["P", "4e", 0.2502, 0.2502, 0.2502]], "starting_structure": "an ordered model of a disordered alloy, made by putting other elements into a structure from the Materials Project or the Crystallography Open Database and relaxing it with the learned potential PET-OMat"}, "defect_in_r²SCAN": {"supercell_vectors_Å": [[-5.473, -5.473, 5.473], [-5.473, 5.473, 5.473], [-5.473, 0.0, -10.945]], "the_16_nearest_atoms_from_the_guest_by_charge_Å": {"+2": [["P", 1.32, 1.32, 1.32], ["P", -1.3, 1.32, -1.33], ["P", 1.32, -1.32, -1.32], ["P", -1.32, -1.33, 1.32], ["Al", -2.73, -2.74, -0.07], ["Al", -2.73, 0.05, 2.74], ["Al", 2.74, -2.74, 0.05], ["Al", -2.74, 2.74, 0.04], ["Ga", 0.08, -2.75, 2.74], ["Al", -2.74, -0.06, -2.75], ["Al", 2.76, -0.06, 2.73], ["Ga", -0.06, -2.74, -2.75], ["Ga", -0.04, 2.75, 2.75], ["Al", 2.76, 2.74, -0.06], ["Al", 2.75, 0.05, -2.76], ["Ga", 0.06, 2.75, -2.77]], "+1": [["P", 1.34, 1.36, 1.28], ["P", -1.34, 1.37, -1.27], ["P", 1.42, -1.23, -1.35], ["P", -1.41, -1.22, 1.36], ["Ga", -0.04, -2.63, -2.7], ["Ga", 0.04, -2.63, 2.71], ["Al", -2.76, -2.65, -0.02], ["Al", 2.77, -2.65, 0.02], ["Al", -2.75, 0.03, -2.71], ["Al", 2.75, 0.03, 2.72], ["Ga", 0.02, 2.78, -2.71], ["Ga", -0.02, 2.78, 2.71], ["Al", 2.79, 0.1, -2.76], ["Al", 2.76, 2.8, -0.04], ["Al", -2.78, 0.11, 2.77], ["Al", -2.75, 2.8, 0.05]], "0, not settled": [["P", 1.37, 1.28, 1.37], ["P", -1.37, 1.28, -1.37], ["P", -1.38, -1.27, 1.37], ["P", 1.38, -1.27, -1.37], ["Al", -2.72, -2.68, -0.01], ["Al", 2.72, -2.68, 0.01], ["Ga", 0.0, -2.69, 2.73], ["Al", 2.72, 2.69, -0.01], ["Al", -2.72, 2.7, 0.0], ["Ga", 0.0, -2.69, -2.73], ["Ga", 0.0, 2.69, 2.73], ["Ga", 0.0, 2.69, -2.73], ["Al", -2.76, -0.02, -2.77], ["Al", 2.76, -0.02, 2.77], ["Al", -2.77, 0.01, 2.77], ["Al", 2.78, 0.01, -2.77]], "-1": [["P", 1.35, -1.35, -1.36], ["P", -1.35, 1.36, -1.36], ["P", -1.35, -1.36, 1.36], ["P", 1.35, 1.36, 1.36], ["Al", -2.71, 0.02, -2.73], ["Al", -2.72, -2.72, 0.01], ["Al", 2.72, 0.02, 2.72], ["Al", -2.72, -0.01, 2.72], ["Al", -2.71, 2.73, -0.02], ["Al", 2.72, -2.72, -0.02], ["Al", 2.72, 2.73, 0.01], ["Al", 2.72, -0.01, -2.73], ["Ga", 0.01, 2.73, 2.72], ["Ga", -0.02, -2.73, 2.73], ["Ga", -0.01, 2.73, -2.73], ["Ga", 0.03, -2.73, -2.73]]}}}, "notes": {"on all the methods": ["Charges from +2 to −4 were calculated, in a supercell of 48 atoms whose images lie 9.5 Å apart. There, at one mean-value k-point, away from Γ, VASP relaxed 55 defect structures with PBEsol, and then, with r²SCAN, the best at each charge that the defect held. A relaxation stops, often at its first step in the second functional, once it is predicted to gain under 4 meV more in the first or 8 meV in the second (16 after its first step), and that gain is counted. One that runs out of steps may have up to 50 meV left. The size correction (after Kumagai and Oba) uses a static permittivity of 10.0. Of the structures in PBEsol, 28 began from random distortions, at charges of +2, +1, 0, −1 and −2. Where PBEsol left other forms near the best there, the lowest few were relaxed in r²SCAN too. That stage found no clearly lower state that is counted.", "An electron that might trap itself beside it wasn't sought.", "Only the nearest neighbours are listed, so longer bonds may be left out.", "Every value leaves out spin–orbit coupling, which in r²SCAN narrows the host's gap by 0.02 eV (1%).", "The host was relaxed with its symmetry kept. On a coarser k-mesh that both codes took, VASP's gap with the supercell's PAW files differs from our DFT code's in HSE06 by +0.003 eV (+0.1%), and in DD-RSH-CAM by +0.009 eV (+0.4%).", "DD-RSH-CAM's share of exact exchange comes from the electronic permittivity in r²SCAN, and wasn't made self-consistent. Fitted to the screening in the random-phase approximation on r²SCAN's bands, its inverse range is 1.24 Å⁻¹.", "The search can still miss a lower structure. In 91 settled defects of a random sample, twelve further random starting structures at each charge that they held lowered the least energy at some Fermi level by over 0.1 eV in 11, in r²SCAN's first supercell. The median of those falls was 0.4 eV (17% of the gap), and the largest 1.9 eV. Counting unstable charges too, 27 of 424 states fell by over 0.1 eV. This record's values include no such further random structures.", "To scale any error here, 0.1 eV is 4.3% of this crystal's gap in HSE06. The tests and other runs of ours that the methods' notes cite mostly used earlier builds of the programs."], "on r²SCAN": ["Aligned by the mean electrostatic potential, HSE06's valence-band top lies 0.29 eV below r²SCAN's, and its conduction-band bottom 0.08 eV above r²SCAN's, whose gap is 1.94 eV with the supercell's settings. Unless it is said below, a deep level stays put while those edges move, so its depth changes by that edge's shift.", "With r²SCAN, VASP also relaxed the states that are stable or nearly so in a larger supercell, of 96 atoms whose images lie 13.4 Å apart, and corrected them likewise. That changed their energies by −0.26 eV at +2, −0.15 eV at +1, −0.07 eV at 0, −0.07 eV at −1 and −0.03 eV at −2. The results include those changes, while the structures and the relaxation that follows a capture are the first cell's. Any other charge takes the change of the nearest one that was repeated. Counting from the valence-band top, the first cell alone gave (+2/+1) at 0.21 eV; (+1/0) at 0.84 eV; (0/−1) at 1.36 eV; (−1/−2) at 2.28 eV. A still larger cell might move (+2/+1) by up to as much again, either way.", "At a charge of 0, with two unpaired electrons and 67% of the atoms' spin on one Rh, it has 4 P at 2.33 Å, where Al had 4 P at 2.37 Å. At a charge of −1, with three unpaired electrons and 69% of the atoms' spin on one Rh, it has 4 P at 2.35 Å, where Al had 4 P at 2.37 Å. At a charge of +1, with one unpaired electron and 61% of the atoms' spin on one Rh, it has 4 P at 2.31 Å, where Al had 4 P at 2.37 Å. At a charge of +2, it has 4 P at 2.29 Å, where Al had 4 P at 2.37 Å.", "These energies put the crystal 3 meV per atom above its competing phases of other formulas, which is within the functional's error, so it is taken as level with them, which narrows the chemical potentials' range or fixes them.", "At a charge of −1 the defect can capture a hole from the valence-band top, which frees 1.36 eV. The atoms then move, by 1.7 amu^½ Å in mass-weighted distance, and give 0.19 eV to phonons, so the emission peaks at 1.17 eV. Of that relaxation, 0.05 eV is the correction for the cell's size, mostly for the ions' polarisation beyond it. The motion and its forces are only those within the cell. By the forces that set off that motion, the phonons' mean energy is 34 meV, and so the Huang–Rhys factor is 5.6. That makes the band 0.19 eV wide at half its height in the cold, and 0.25 eV at 300 K. The two states' parabolas cross 1.8 eV up, which is the classical barrier to capture without light. Any error in HSE06's gap passes into these energies. Stiff modes rule the phonons' mean energy, so the Huang–Rhys factor is a lower bound. This isn't the light of a transition within Rh's own d or f shells, which wasn't calculated. In our tests of an earlier version of this method in GaN, emission peaks were 0.15 to 0.9 eV too low, or 4 to 26% of its gap.", "Where Rh has a partly filled d or f shell, its levels are less sure, since r²SCAN misplaces such a shell. The spin isn't settled, since in the first supercell, with no unpaired electrons the charge of 0 lies only about 0.01 eV higher than with two.", "With the Fermi level at the valence-band top, the formation energy is 12.75 eV at a charge of −4. By these runs that charge is never stable, and in a larger cell the defect may not keep it.", "The size correction reaches 1.6 eV in the first supercell, so the energy at a charge of −3 is less sure.", "The chemical potentials rest on energies at 0 K in r²SCAN, by our DFT code, of the elements, the host and any competing phases, each relaxed within its symmetry and searched for lower magnetic states in small cells. Those phases were picked from lists of known and predicted crystals by earlier calculations and learned potentials' estimates, so one may have been missed. Unmeasured cells that seem to be only the host with a little of the guest weren't counted."], "on HSE06": ["Our DFT code then relaxed the perfect cell and ten of the defect's structures in HSE06, on the same lattice. The perfect cell's atoms hardly moved. The valence-band top and the gap of 2.31 eV are HSE06's by our DFT code for the crystal's own cell, whose atoms were relaxed likewise, but on a k-mesh and with its symmetry kept. That hardly changed the gap.", "At each structure's end our DFT code searched for a lower electronic state, with the net spin free. The atoms were held in that search, so it can miss a state that is lower only once they have moved. For the states that count it found none more than 0.03 eV lower.", "With r²SCAN, VASP also relaxed the states that are stable or nearly so in a larger supercell, of 96 atoms whose images lie 13.4 Å apart, and corrected them likewise. That changed their energies by −0.26 eV at +2, −0.15 eV at +1, −0.07 eV at 0, −0.07 eV at −1 and −0.03 eV at −2. HSE06 wasn't run in that cell, and its energies at those charges are given the same changes. A still larger cell might move a level by up to as much again, either way. Any other charge takes the change of the nearest one that was repeated.", "Counting from the valence-band top, the study from r²SCAN's energies, in the same gap, has (+2/+1) at 0.32 eV; (+1/0) at 0.92 eV; (0/−1) at 1.36 eV.", "At a charge of 0, with two unpaired electrons and 46% of the atoms' spin on one Rh, it has 4 P at 2.32 Å, where Al had 4 P at 2.37 Å. At a charge of +1, with one unpaired electron and 40% of the atoms' spin on one Rh, it has 4 P at 2.29 Å, where Al had 4 P at 2.37 Å. At a charge of −1, with three unpaired electrons and 50% of the atoms' spin on one Rh, it has 4 P at 2.35 Å, where Al had 4 P at 2.37 Å. At a charge of +2, it has 4 P at 2.27 Å, where Al had 4 P at 2.37 Å. At a charge of −2, with two unpaired electrons and 54% of the atoms' spin on one Rh, it has 4 P at 2.34 Å, where Al had 4 P at 2.37 Å.", "The defect's own relaxation in HSE06 gained 0.01 eV at +2, 0.01 eV at +1, 0.00 eV at 0, 0.00 eV at −1, 0.00 eV at −2, 0.00 eV at −3 and 0.01 eV at −4.", "Of that relaxation, 0.05 eV is the correction for the cell's size, mostly for the ions' polarisation beyond it. The motion and its forces are only those within the cell. By the forces that set off that motion, the phonons' mean energy is 34 meV, and so the Huang–Rhys factor is 6.2. That makes the band 0.20 eV wide at half its height in the cold, and 0.26 eV at 300 K. The two states' parabolas cross 1.2 eV up, which is the classical barrier to capture without light. Any error in HSE06's gap passes into these energies. Stiff modes rule the phonons' mean energy, so the Huang–Rhys factor is a lower bound. This isn't the light of a transition within Rh's own d or f shells, which wasn't calculated. This hybrid's light, as it's calculated here, wasn't checked against measurement.", "Where Rh has a partly filled d or f shell, its levels are less sure, since its starting structures and spins come from semilocal functionals, and a hybrid too can misplace such a shell. That near the valence-band top, and at so high a charge, (+2/+1) may not lie in the gap at all, given the error of the correction for the cell's size. That near the conduction-band bottom, and at so high a charge, (−1/−2) may not lie in the gap at all, given the error of the correction for the cell's size."], "on DD-RSH-CAM": ["Our DFT code then relaxed the perfect cell and ten of the defect's structures in DD-RSH-CAM, on the same lattice. The perfect cell's atoms moved by up to 0.01 Å, which gained 0.01 eV, and the defect's structures were given the same moves beforehand. The valence-band top and the gap of 2.46 eV are DD-RSH-CAM's by our DFT code for the crystal's own cell, whose atoms were relaxed likewise, but on a k-mesh and with its symmetry kept. That widened the gap by 0.01 eV. DD-RSH-CAM's share of exact exchange falls from 100% at short range to 13% at long range, which is the inverse of the crystal's electronic permittivity, and is half way between at 0.4 Å.", "At each structure's end our DFT code searched for a lower electronic state, with the net spin free. The atoms were held in that search, so it can miss a state that is lower only once they have moved. For the states that count it found none more than 0.03 eV lower.", "With r²SCAN, VASP also relaxed the states that are stable or nearly so in a larger supercell, of 96 atoms whose images lie 13.4 Å apart, and corrected them likewise. That changed their energies by −0.26 eV at +2, −0.15 eV at +1, −0.07 eV at 0, −0.07 eV at −1 and −0.03 eV at −2. DD-RSH-CAM wasn't run in that cell, and its energies at those charges are given the same changes. A still larger cell might move a level by up to as much again, either way. Any other charge takes the change of the nearest one that was repeated.", "As the Fermi level rises through the gap, the defect's charge goes from +2 to +1, then 0, then −1, then −2. (+2/+1) lies 0.23 eV above the valence-band top and 2.23 eV below the conduction-band bottom. (+1/0) lies 0.83 eV above the valence-band top and 1.63 eV below the conduction-band bottom. (0/−1) lies 1.20 eV above the valence-band top and 1.26 eV below the conduction-band bottom. (−1/−2) lies 2.43 eV above the valence-band top and 0.03 eV below the conduction-band bottom.", "Counting from the valence-band top, the study from r²SCAN's energies, in HSE06's gap of 2.3 eV, has (+2/+1) at 0.32 eV; (+1/0) at 0.92 eV; (0/−1) at 1.36 eV. That puts (+2/+1) 1.99 eV, (+1/0) 1.38 eV and (0/−1) 0.94 eV below HSE06's conduction-band bottom.", "At a charge of 0, with two unpaired electrons and 54% of the atoms' spin on one Rh, it has 4 P at 2.32 Å, where Al had 4 P at 2.37 Å. At a charge of +1, with one unpaired electron and 47% of the atoms' spin on one Rh, it has 4 P at 2.29 Å, where Al had 4 P at 2.37 Å. At a charge of −1, with three unpaired electrons and 57% of the atoms' spin on one Rh, it has 4 P at 2.36 Å, where Al had 4 P at 2.37 Å. At a charge of +2, it has 4 P at 2.26 Å, where Al had 4 P at 2.37 Å. At a charge of −2, with two unpaired electrons and 62% of the atoms' spin on one Rh, it has 4 P at 2.35 Å, where Al had 4 P at 2.37 Å.", "The defect's own relaxation in DD-RSH-CAM gained 0.01 eV at +2, 0.01 eV at +1, 0.00 eV at 0, 0.01 eV at −1, 0.02 eV at −2, 0.01 eV at −3 and 0.02 eV at −4.", "At a charge of 0 the defect can capture an electron from the conduction-band bottom, which frees 1.26 eV. The atoms then move, by 2.1 amu^½ Å in mass-weighted distance, and give 0.28 eV to phonons, so the emission peaks at 0.98 eV. Of that relaxation, 0.06 eV is the correction for the cell's size, mostly for the ions' polarisation beyond it. The motion and its forces are only those within the cell. By the forces that set off that motion, the phonons' mean energy is 35 meV, and so the Huang–Rhys factor is 7.9. That makes the band 0.23 eV wide at half its height in the cold, and 0.30 eV at 300 K. The two states' parabolas cross 0.86 eV up, which is the classical barrier to capture without light. Any error in DD-RSH-CAM's gap passes into these energies. Stiff modes rule the phonons' mean energy, so the Huang–Rhys factor is a lower bound. This isn't the light of a transition within Rh's own d or f shells, which wasn't calculated. This hybrid's light, as it's calculated here, wasn't checked against measurement.", "Where Rh has a partly filled d or f shell, its levels are less sure, since its starting structures and spins come from semilocal functionals, and a hybrid too can misplace such a shell. That near the valence-band top, and at so high a charge, (+2/+1) may not lie in the gap at all, given the error of the correction for the cell's size. That near the conduction-band bottom, and at so high a charge, (−1/−2) may not lie in the gap at all, given the error of the correction for the cell's size."]}, "run_times": ["HSE06 single point, with a search for lower states, in our DFT code, 2 runs (48 atoms): 78 to 251 s each on 8 vCPUs (AMD EPYC).", "HSE06 relaxation, with a search for lower states, in our DFT code, 11 runs (48 atoms): 37 to 622 s each on 8 vCPUs (AMD EPYC, Intel Xeon).", "HSE06 band edges of the host in our DFT code, 2 runs (8 atoms): 6 to 11 s each on 16 vCPUs (AMD EPYC, Intel Xeon).", "HSE06 relaxation of the host's own cell in our DFT code (8 atoms): 13 s on 8 vCPUs (AMD EPYC).", "DD-RSH-CAM single point, with a search for lower states, in our DFT code, 2 runs (48 atoms): 105 to 275 s each on 8 vCPUs (AMD EPYC, Intel Xeon).", "DD-RSH-CAM relaxation, with a search for lower states, in our DFT code, 11 runs (48 atoms): 64 to 1,134 s each on 8 vCPUs (AMD EPYC, Intel Xeon).", "DD-RSH-CAM band edges of the host in our DFT code, 2 runs (8 atoms): 10 to 30 s each on 16 vCPUs (AMD EPYC, Intel Xeon).", "DD-RSH-CAM relaxation of the host's own cell in our DFT code (8 atoms): 17 s on 8 vCPUs (AMD EPYC).", "HSE06 single point of a reference in our DFT code, 2 runs (1 atoms): 7 to 16 s each on 8 vCPUs (AMD EPYC).", "r²SCAN single point, with a search for lower states, in our DFT code, 5 runs (48 atoms): 29 to 78 s each on 8 vCPUs (AMD EPYC, Intel Xeon).", "r²SCAN single point of a reference in our DFT code, 2 runs (1 atoms): 3 to 5 s each on 8 vCPUs (AMD EPYC).", "G₀W₀ of the host in our DFT code (8 atoms): 7 s on 16 vCPUs (AMD EPYC).", "G₀W₀ of a doped supercell in our DFT code (48 atoms): 29 s on 16 vCPUs (AMD EPYC)."]}